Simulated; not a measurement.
{"formula": "TaNiS5", "space_group": "Cmcm", "property": "surface energy and work function", "of": {"face": "(0 4 1)", "terminations": ["S, with S at 0.13 Å, NiS (out of NiS2) at 1.13 Å, TaS at 1.78 Å, S at 2.06 Å and S at 2.40 Å beneath it as cut", "S, with S (out of NiS2) at 1.16 Å, TaS at 1.79 Å and S at 2.39 Å beneath it as cut"]}, "method": {"name": "r²SCAN+rVV10 on a slab", "program": "dft", "known_error": "In our r²SCAN tests, work functions were 0.2 eV too low on average and up to 0.7 (37 faces of 16 crystals), and five elements' mean surface energies within 21% of measurement; compounds' are untested."}, "notes": ["The slab has no spin, so any moment that Ni would take up at the face is left out.", "The surface stress is rough: in our test on one face of a metal, it went from 0.8 to 1.9 N/m with the mesh and the thickness.", "Layers, chains or molecules can stay where the learned potential left them, with forces under the limit, so the outer atoms' moves are unsure.", "The cut isn't flat, but goes round some atoms.", "The cut breaks 1.1 Ni–S (2.25 Å) and 1.1 Ta–S (2.58 Å) bonds per nm², for the two new faces together.", "The slab's two sides differ, so its energy and stress are their means, and any pair of numbers is in the order of the terminations.", "The slab is bare and stoichiometric. A learned potential (PET-OMat) chose its cut and starting positions, from which r²SCAN+rVV10 relaxed it, with its middle held. A reconstruction may have been missed, and no other thickness was tried.", "The values leave out spin–orbit coupling."], "structure": {"cell": {"a": 3.301, "b": 12.06, "c": 13.012}, "sites": [["Ni", "4a", 0, 0, 0], ["Ta", "4c", 0, 0.4976, 0.25], ["S", "4c", 0, 0.8445, 0.25], ["S", "8f", 0, 0.1032, 0.1437], ["S", "8f", 0, 0.3995, 0.0739]], "relaxed_in": "r²SCAN+rVV10", "starting_structure": "a guess, made by putting other elements into another crystal's structure, and relaxing or resizing it with learned potentials", "slab": {"atoms": 56, "thickness_A": 11.7, "surface_cell": {"a": 3.3, "b": 26.76, "gamma": 86.5}}}, "values": {"mean_surface_energy_J_per_m2": 0.33, "work_function_eV": [6.22, 6.25], "mean_tensile_surface_stress_averaged_over_directions_N_per_m": 0.2, "outer_atoms_move_out_from_slab_middle_A": [{"S": -0.01}, {"S": -0.17}]}, "ground_state": {"method": "r²SCAN+rVV10", "program": "dft", "energy_above_hull_meV_per_atom": 83, "magnetic_order": "none"}, "notes_on_the_results": {"notes": ["Another cut of this face gives 0.36 J/m²."]}, "run_times": {"this_property": ["The learned potential PET-OMat, first guess at the structure, which DFT may not use (14 atoms): 10 s on 4 vCPUs (Intel Xeon).", "The learned potential PET-OMat, screening and relaxations of candidate slabs, 2 runs (at most 112 atoms): 5.8 min (1 face) and 12 min (15 faces) on 16 vCPUs (AMD EPYC).", "r²SCAN+rVV10 relaxation in a fixed cell, 3 runs (cell with vacuum): from 17 s (28 atoms, 33 k-points, 4 steps) to 9.7 min (112 atoms, 12 k-points, 25 steps) on 16 vCPUs, summing to 13 min.", "r²SCAN+rVV10 single point, 6 runs: from 17 s (14 atoms, 935 k-points) to 3.4 min (112 atoms, 27 k-points, cell with vacuum) on 16 vCPUs, summing to 10 min.", "Together these used 11 vCPU-hours.", "These runs were for 3 cuts of its faces together."]}}